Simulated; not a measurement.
{"title": "Diffusion of Ta through Ti₃SiC₂, by Si vacancies", "series": ["Guests in Ti₃SiC₂, on the Si site", "Ta in conducting carbides, on a non-metal's site"], "method": "Plane-wave PAW DFT in our DFT code, in a neutral periodic cell of the ideal crystal, of fixed size, at 0 K, with no zero-point energy or spin–orbit coupling. The learned potential PET-OMat-S 1.0 proposed starting structures, and gives none of the values. r²SCAN relaxed them with quicker settings: a 2×2×2 k-mesh, a smearing of 0.2 eV, coarser grids, larger cores for a host's late metals, and plane waves that fade out around 390 eV. r²SCAN's energies are single points at those structures, on a 6×6×4 mesh (interpolated from a coarser one) with that cutoff at 390 eV and a search for lower electronic and magnetic states, and are extrapolated from a smearing of 0.1 eV to none. PBEsol, RPBE and optB86b-vdW gave single points on the coarse mesh, with spin only where r²SCAN has moments and with those structures stretched to each one's own lattice, and take r²SCAN's correction for the mesh. Tantalum has 13 valence electrons.", "search": "The potential found 9 forms and tried 47 paths between them. r²SCAN then made 9 relaxations, screened the saddles that could matter by single points, and made 5 climbing-image elastic bands, from bent starts. No saddle's vibrations were calculated. The search allows one vacancy, within 6.1 Å of the guest, and at most one host atom on a wrong site, so it leaves out clusters of vacancies. This is diffusion through the perfect lattice, while in a real film grain boundaries are often much faster.", "definitions": "The migration barrier is the highest saddle of the lowest path found on which the guest can travel without end, over the defect's lowest form. The pair has to travel as a whole, so the vacancy must also get round the guest, or leave it and come back. A binding energy is positive where the two attract. The activation energies are the highest saddle over the lone guest on its site, with and without the cost of making the vacancy, and hold at low temperature while few guests are paired. But where a vacancy costs less than the binding energy, most guests on these sites are paired in equilibrium, so the one with equilibrium vacancies counts from the pair, and equals the migration barrier. Clusters aren't allowed for. A guest that prefers another sort of site has to pay that difference too. A removed host atom joins its own pure element (hexagonal close-packed Ti; diamond-cubic Si; diamond), so energies for different sites aren't for one equilibrium. A relaxation volume is by how much the defect would swell the crystal at a fixed shape (which the bulk modulus also assumes), and directions are on the conventional cell's three axes.", "known_errors": "Against measurements, the main method's activation energies with equilibrium vacancies, taken at a pure element's chemical potential or midway between the two and not at these records' narrower limits, were 51% off on average (2.25 eV, and at worst 101% too high, for Mo in MoSi₂) for 10 cases in TiC, ZrC, NbC, NiAl, MoSi₂, TiSi₂, CoSi₂ and TiN, and 9 were too high. That misses our mark for the values. The other functionals erred alike. The cell's size and the search's limits explain a part. The rest, which wasn't tested, is probably that real samples are off stoichiometry, and diffuse by clusters of defects or along boundaries. So diffusion in a real film may be many decades faster. The barrier wasn't checked apart from the other terms. In tests, a final mesh 1.6 times as dense moved 9 barriers by 0.01 eV on average (0.4% of their size, and 0.03 eV at most), and 21 vacancies' formation energies by 0.03 eV on average (1.4% of their size, and 0.13 eV at most). Cells of twice the size moved 14 barriers by 0.09 eV on average (3.0% of their size, and 0.39 eV at most), and 12 vacancies' formation energies by 0.07 eV on average (2.3% of their size, and 0.29 eV at most). VASP in our DFT code's place moved 7 barriers by 0.01 eV on average (0.3% of their size, and 0.02 eV at most), and 4 vacancies' formation energies by 0.01 eV on average (0.3% of their size, and 0.02 eV at most). The search can miss a lower path or form. Of 53 routes that a test searched again, twice as hard and with other potentials, 4 ended with a saddle or a resting form over 0.1 eV lower, and 2 with one that much higher, by up to 23% of the barrier. Binding energies are less sure in proportion. The denser mesh moved 7 of them by 0.03 eV on average (9% of their size, and 0.06 eV at most), and the larger cells moved 10 by 0.04 eV (10%, and 0.14 eV at most).", "doubts": ["Some of these results are doubtful; see the notes after them."], "host": {"name": "Ti₃SiC₂", "structure": "layered MAX phase", "space_group": "P6_3/mmc (194)", "r²SCAN lattice constants, Å": [3.067, 3.067, 17.681], "r²SCAN bulk modulus, GPa": 193, "supercell": "192 sites, at least 12.27 Å from their images", "formation energy, eV per atom": {"r²SCAN": -0.97, "PBEsol": -0.93, "RPBE": -0.86, "optB86b-vdW": -0.93}, "r²SCAN mean Bader charges, e": {"Ti": 1.62, "Si": -1.04, "C": -1.92}}, "values": {"migration barrier, eV": {"r²SCAN": 1.23, "PBEsol": 1.1, "RPBE": 1.17, "optB86b-vdW": 1.05}, "vacancy's formation energy, eV": {"against pure Si": {"r²SCAN": 2.04, "PBEsol": 2.48, "RPBE": 1.96, "optB86b-vdW": 2.3}}, "activation energy with equilibrium vacancies, eV": {"against pure Si": {"r²SCAN": 3.29, "PBEsol": 3.51, "RPBE": 3.05, "optB86b-vdW": 3.33}}, "binding energy of the lowest pair, eV": {"r²SCAN": -0.02, "PBEsol": 0.07, "RPBE": 0.08, "optB86b-vdW": 0.02}, "activation energy at a fixed concentration of vacancies, eV": {"r²SCAN": 1.25, "PBEsol": 1.03, "RPBE": 1.09, "optB86b-vdW": 1.03}, "r²SCAN binding energy of a pair 5.31 Å apart, partly with the quicker settings, eV": -0.05, "the path's highest hop that moves the guest": {"in which": "the guest moves 3.41 Å", "its top over the lowest pair, eV": {"r²SCAN": 1.23, "PBEsol": 1.1, "RPBE": 1.17, "optB86b-vdW": 1.05}}, "directions": "That barrier is for travel within the (0 0 1) plane or any equivalent. No way in all three dimensions was established. A vacancy that goes further than 6.1 Å from the guest wasn't tried, and might open more directions at that barrier.", "agreement": "r²SCAN, PBEsol, RPBE and optB86b-vdW put the migration barrier from 1.05 to 1.23 eV, a spread of 15% of r²SCAN's value."}, "rates": {"about": "Each is log₁₀ of a rate in s⁻¹, as ν exp(−E/kT) with that functional's energy. ν is 1.6 THz, the frequency in a sine-shaped well of the limiting hop's r²SCAN height, length and mass. That leaves out the entropy and the number of equivalent hops, which can add two or more decades, and an error of 0.1 eV is 0.75 decades at 400 °C.", "one pair's passages over the highest saddle": {"100 °C": {"r²SCAN": -4.4, "PBEsol": -2.7, "RPBE": -3.6, "optB86b-vdW": -2.0}, "400 °C": {"r²SCAN": 3.0, "PBEsol": 4.0, "RPBE": 3.4, "optB86b-vdW": 4.3}, "800 °C": {"r²SCAN": 6.4, "PBEsol": 7.0, "RPBE": 6.7, "optB86b-vdW": 7.3}}}, "the lowest form, in r²SCAN": {"form": "The guest is on a site of Ti, 0.05 Å from its centre. Empty or shared site: Si (4.1 Å from the guest). An atom of Ti (2.7 Å from the guest) stands on a site of Si.", "guest's nearest atoms' distances, Å": {"C": [2.1, 2.1, 2.11], "Si": [2.67, 2.68]}, "guest's Bader charge, e": 1.27, "guest's Bader volume, Å³": 13.7, "guest's moment, μB": 0.02, "relaxation volume, Å³": 7.3, "atoms around the guest (x y z from it, Å)": "C 1.55 0.90 1.08; C 0.01 -1.78 1.12; C -1.54 0.91 1.13; Si -0.04 1.65 -2.09; Si 1.32 -1.02 -2.09; Ti -1.57 -0.81 -2.10; Ti 1.56 -0.88 2.37; Ti 0.01 1.80 2.37; Ti -1.53 -0.88 2.40; Ti 1.55 -2.62 -0.01; Ti -1.56 -2.62 0.03; Ti -1.53 2.64 -0.06; Ti 3.07 0.01 -0.07; Ti -3.07 0.01 0.03; Ti 1.53 2.66 -0.07"}, "the highest saddle, in r²SCAN": {"on a hop in which": "the guest moves 3.41 Å", "guest's nearest atoms' distances, Å": {"Ti": [2.51, 2.51, 2.91, 2.91, 2.91, 2.91], "Si": [2.57, 2.69], "C": [3.25, 3.25]}, "guest's Bader charge, e": -0.56, "guest's Bader volume, Å³": 26.2, "guest's moment, μB": 0.0, "relaxation volume, Å³": 4.7, "atoms around the guest (x y z from it, Å)": "Ti -1.08 -0.62 2.18; Ti -1.08 -0.62 -2.18; Si 2.23 1.29 0.00; Si -2.32 -1.35 0.00; Ti 2.02 -0.56 2.02; Ti 2.02 -0.56 -2.02; Ti 0.53 2.03 2.02; Ti 0.53 2.03 -2.02; C 0.51 0.29 3.20; C 0.51 0.29 -3.20"}, "path": {"about": "Energies here are r²SCAN's with the quicker settings, over form A, which is the lowest with the final ones. These hops can be repeated without end, and each round advances the guest by 2.66 Å along [1 2 0] on average.", "forms": {"A": {"energy, eV": 0.0, "form": "The guest is on a site of Ti, 0.05 Å from its centre. Empty or shared site: Si (4.1 Å from the guest). An atom of Ti (2.7 Å from the guest) stands on a site of Si."}, "B": {"energy, eV": 0.03, "form": "The guest is on a site of Si, 0.07 Å from its centre. Empty site: Si (5.4 Å from the guest)."}, "C": {"energy, eV": 0.09, "form": "The guest is on a site of Si, 0.17 Å from its centre. Empty site: Si (3.2 Å from the guest)."}}, "hops": [{"from": "B", "to": "C", "in which": "an atom of Si moves 3.03 Å", "top, eV": 0.74}, {"from": "C", "to": "C", "in which": "the guest moves 3.41 Å", "top, eV": 1.24}, {"from": "C", "to": "C", "in which": "an atom of Si moves 2.73 Å", "top, eV": 0.46}, {"from": "C", "to": "B", "in which": "an atom of Si moves 3.03 Å", "top, eV": 0.74}]}, "notes_on_the_results": {"doubts": ["The host's atoms are arranged otherwise in the lowest pair than round the lone vacancy. The other methods take r²SCAN's choice for each, which may itself make their binding energies differ."]}, "run_times": ["r²SCAN relaxation of the perfect supercell, in our DFT code (192 atoms): 189 s on 16 vCPUs (AMD EPYC).", "r²SCAN single points at the full cutoff, on the fine mesh with a search for lower electronic states, and on the coarse mesh, in our DFT code, 2 runs (191 to 192 atoms): 1,131 to 1,144 s each on 32 vCPUs (AMD EPYC, Intel Xeon).", "single points in PBEsol, RPBE, optB86b-vdW, in our DFT code, 2 runs (191 to 192 atoms): 349 to 435 s each on 8 vCPUs (AMD EPYC, Intel Xeon).", "relaxations of a reference crystal or molecule in each functional, in our DFT code, 10 runs (1 to 12 atoms): 4 to 38 s each on 8 vCPUs (AMD EPYC).", "a search for forms and paths with the learned potential PET-OMat-S 1.0, which only proposes structures (191 atoms): 1,112 s on 8 vCPUs (AMD EPYC).", "a stretch of the search for the lowest path, which is many r²SCAN relaxations and elastic bands, in our DFT code (191 atoms): 243 s on one H100.", "r²SCAN single points at the full cutoff, on the fine mesh with a search for lower electronic states, and on the coarse mesh, in our DFT code, 5 runs (191 to 192 atoms): 57 to 115 s each on one H100.", "single points in PBEsol, RPBE, optB86b-vdW, in our DFT code, 2 runs (191 to 192 atoms): 60 to 85 s each on one H100.", "a search for single sites' forms with the learned potential PET-OMat-S 1.0, which only proposes structures, 2 runs (191 to 192 atoms): 59 to 1,335 s each on 4 vCPUs (AMD EPYC, Intel Xeon).", "r²SCAN relaxations of one site, in our DFT code, 2 runs (191 to 192 atoms): 210 to 912 s each on 8 vCPUs (AMD EPYC, AMD EPYC 9755)."]}